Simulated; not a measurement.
{"formula": "Ba2MgPt2", "space_group": "Ibam", "property": "optical response and colour of a metal", "method": {"name": "r²SCAN", "program": "dft", "known_error": "In our tests on 21 metals, its reflectance near 633 nm missed the measured one by 4 percentage points in the median, but by 19 to 28 in copper, TiN and AuAl₂, and in an earlier test by 38 in VN."}, "notes": ["The spectrum is that of independent particles, without local fields or spin–orbit coupling. The free electrons' damping isn't calculated, but taken as 0.1 eV. The transitions between bands are smeared by 0.1 eV, and their lifetimes, which would smooth peaks and dips, are left out.", "A reflectance is a flat surface's at normal incidence, and the colour is that of its mirror reflection in daylight. They and ε are means over polarisations. The film is free-standing and has that mean ε, and the sunlight is AM1.5G. The sphere is far smaller than the wavelength, and a value for a range is a mean over photon energy.", "The lowest plasmon is taken as the first energy at which ε₁ rises through zero with an ε₂ under 2, or under 5 if that zero is sharp. The strongest peak of energy loss can lie far higher."], "structure": {"cell": {"a": 8.009, "b": 11.99, "c": 6.246}, "sites": [["Ba", "8j", 0.1545, 0.3504, 0], ["Mg", "4a", 0, 0, 0.25], ["Pt", "8j", 0.2307, 0.0974, 0]], "relaxed_in": "r²SCAN", "starting_structure": "a calculated one from the Alexandria database"}, "values": {"unscreened_plasma_energy_of_free_electrons_eV": 2.6, "least_unscreened_plasma_energy_over_polarisations_eV": 1.56, "polarisation_of_plasmon_and_onset": "along c", "lowest_plasmon_eV": 6.68, "interband_onset_eV": null, "reflectance_percent": {"450 nm": 41, "550 nm": 40, "633 nm": 38, "650 nm": 38}, "permittivity_at_633_nm": {"ε1": 4.2, "ε2": 10}, "interband_ε2": {"0.5 eV": 32, "0.75 eV": 20, "1 eV": 16, "1.25 eV": 13, "1.5 eV": 11, "2 eV": 10, "3 eV": 9.7, "5 eV": 5.0}, "colour_CIELAB": {"L*": 69, "a*": 0, "b*": -1, "C*": 1}, "sunlight_absorbed_by_an_opaque_piece_percent": 55, "daylight_through_a_10_nm_film_percent": 39, "width_of_hyperbolic_range_eV": 0.0, "absorption_of_a_small_sphere_in_water_um2_per_um3": {"400 to 700 nm": 18, "700 to 1350 nm": 9.5}, "mean_interband_ε2_from_800_to_2500_nm": 17}, "ground_state": {"method": "r²SCAN", "program": "dft", "energy_above_hull_meV_per_atom": 79, "magnetic_order": "none"}, "notes_on_the_results": {"notes": ["The free electrons' plasma energy is 2.60 eV (2.7 along a, 1.6 along b and 3.2 along c). The plasmon is given for light polarised along c, where the crystal conducts best. That polarisation's ε₁ first rises through zero at 1.45 eV, but with an ε₂ of 7.4 that is too damped to count as a plasmon. The lowest zero that is sharp, or has little loss, is the plasmon at 6.68 eV. By axis, the lowest plasmons are: 7.34 eV (a zero at 1.08 eV is too damped) along a, none under 8 eV (a zero at 0.28 eV is too damped) along b and 6.68 eV (a zero at 1.45 eV is too damped) along c.", "For light polarised along c, the ε₂ of the transitions between bands is already over 1 at 0.3 eV, the lowest energy that is looked at, so no onset is given. A clear window, in which it stays under 1 just above the plasmon, is looked for only where the plasmon lies under 5 eV.", "At 633 nm, by axis, ε is 0.40 + 12i along a, 7.2 + 9.6i along b and 5.0 + 8.8i along c. Depending on the polarisation, it reflects 45% along a, 35% along b and 34% along c, a contrast of 11 points.", "The absorption of a small sphere of it in water has no strong, clear peak between 0.5 and 5 eV, but rises to 101 μm² per μm³ by 5 eV. The sphere's plasmon needs ε₁ near −3.5 and a small ε₂.", "From 6.69 eV to 8 eV, the highest that is looked at, ε₁ is negative for one polarisation and positive for another, and that is the widest of several such stretches. But to count as hyperbolic it has to be larger in size than ε₂ in both, and no such range is 0.05 eV wide. Within that stretch it comes nearest at 7.92 eV, where ε is 0.45 + 1.9i along a, −0.71 + 2.4i along b and 0.26 + 2.3i along c."]}, "run_times": {"this_property": ["r²SCAN single point with independent-particle optics (10 atoms, 240 k-points, 60-point k-mesh for the optics, 189 bands, k·p interpolation between the k-points): 3.5 min on 4 vCPUs (Intel Xeon)."]}}